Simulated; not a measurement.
{"formula": "CdSc2Se4", "space_group": "Fd-3m", "property": "point defect", "of": {"defect": "interstitial Se"}, "method": {"name": "HSE06 supercell at one k-point, with the atoms held where r²SCAN+rVV10 left them after a search in PBEsol, and corrected for its size", "program": "VASP 6.6.1, with our DFT code for the band gap and the permittivities, and pydefect 0.10.1 for the correction"}, "notes": ["Charges from +2 to −2 were calculated, in a supercell of 56 atoms whose images lie 11.2 Å apart. There, at one mean-value k-point, away from Γ, VASP relaxed 16 defect structures with PBEsol, and then, with r²SCAN+rVV10, the best at each charge that the defect held. A relaxation stops, often at its first step in the second functional, once it is predicted to gain under 4 meV more in the first or 8 meV in the second, and that gain is counted. One that runs out of steps may have up to 50 meV left. The size correction (after Kumagai and Oba) uses a static permittivity of 15.5.", "Each charge's spin was chosen at a k-point that splits degenerate levels, and in PBEsol unless another came close there, so a higher one may be the true one. Only its likeliest places were calculated, so a lower one may have been missed. Only the nearest neighbours are listed, so longer bonds may be left out."], "caution": "The crystal's structure or ground state is in some doubt; see the notes after the results.", "values": {"host_band_gap_eV": 1.36, "stable_charges": [1, 0], "transition_levels": [{"charges": "+1/0", "above_valence_band_eV": 0.15, "below_conduction_band_eV": 1.21}]}, "structure": {"origin_choice": 2, "cell": {"a": 11.229}, "sites": [["Cd", "8a", 0.125, 0.125, 0.125], ["Sc", "16d", 0.5, 0.5, 0.5], ["Se", "32e", 0.2596, 0.2596, 0.2596]], "relaxed_in": "r²SCAN+rVV10", "starting_structure": "a calculated one from the Materials Project"}, "ground_state": {"method": "r²SCAN+rVV10", "program": "our DFT code", "energy_above_hull_meV_per_atom": 0, "magnetic_order": "none"}, "notes_on_the_results": {"notes": ["VASP then ran HSE06 on three of the defect's structures and on the perfect cell, with the atoms held. Those are the states that were stable in r²SCAN or might become so, and the hybrid hasn't tested any other charge. The valence-band top is the perfect cell's highest level, moved by r²SCAN's step from its k-point to the true top, and the gap of 1.4 eV is HSE06's by our DFT code.", "As the Fermi level rises through the gap, the defect's charge goes from +1 to 0. (+1/0) lies 0.15 eV above the valence-band top and 1.21 eV below the conduction-band bottom. No negative state was found to be stable in the gap.", "Counting from the valence-band top, the study from r²SCAN+rVV10's energies, in the same gap, has (+1/0) at 0.21 eV.", "At a charge of 0, it has 1 Se at 2.41 Å, 2 Sc at 2.63 to 2.76 Å and 1 Cd at 2.87 Å, and one Se atom has moved 1.3 Å away from it. At a charge of +1, with one unpaired electron and 50% of the atoms' spin on two Se, it has 1 Se at 2.37 Å and 2 Sc at 2.69 to 2.85 Å, and one Se atom has moved 1.3 Å away from it.", "The remaining notes are on the crystal's structure and ground state.", "At its size, the gap in r²SCAN+rVV10 is typically 20 to 40% too narrow, by our tests, and can be under half the real one."], "on_the_method": {"known_error": "This sort of defect wasn't checked systematically, but donors' levels deeper than 0.1 eV were 0.3 eV from measured ones on average, and anion vacancies' 0.5 eV."}}, "run_times": {"this_property": ["Our DFT code, r²SCAN single point, 2 runs (14 atoms): 6 s (3×3×3 k-mesh) and 10 s (5×5×5 k-mesh) on 4 vCPUs (AMD EPYC).", "Our DFT code, r²SCAN single point with band energies, 2 runs (14 atoms, 4×4×4 k-mesh): 10 s (bands at 2 k-points) and 20 s (bands at 32 k-points) on 4 vCPUs (AMD EPYC).", "Our DFT code, HSE06 single point (14 atoms, 4×4×4 k-mesh): 33 s on 16 vCPUs (AMD EPYC 9R45).", "Our DFT code, r²SCAN single point with band energies (14 atoms, 4×4×4 k-mesh, bands at 4 k-points): 5 s on 4 vCPUs (AMD EPYC 9R45).", "Our DFT code, r²SCAN DFPT Γ-point phonons, permittivity and Born charges with their ground state (14 atoms, 4×4×4 k-mesh, 6×6×6 k-mesh for the density and further k-points of its own for the field's response): 2.4 min on 4 vCPUs (Intel Xeon 6975P-C).", "pydefect, finite-size charge corrections, 16 runs: 1 to 3 s each on 4 vCPUs, summing to 34 s.", "Its runs, timed or not, include those on the perfect crystal, and the semilocal search for the defect's structures."]}}